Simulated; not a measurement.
{"formula": "Y4TiO4Se4", "space_group": "C2/m", "property": "surface energy and band edges", "of": {"face": "(2 0 -1)", "termination": "Se, with Y at 0.88 Å beneath it as cut"}, "method": {"name": "r²SCAN on a slab, with HSE06 for the band edges that are marked so", "program": "dft", "known_error": "In our tests on ten faces, ionisation energies were on average 0.4 eV off in HSE06 and 0.8 in r²SCAN, and up to 1.1 and 1.7 too low (MgO), and seven faces' affinities 0.3 and 0.4 eV off on average, and up to 0.9 and 1.2; the surface energy is untested."}, "notes": ["The band edges are the crystal's own, and leave out the face's states in the gap.", "The cut breaks 11.7 Y–Se (3.04 Å) bonds per nm², besides 2.9 Y–Y (3.69 Å) contacts, for the two new faces together.", "The slab is bare and stoichiometric. A learned potential (PET-OMat) chose its cut and starting positions, from which r²SCAN relaxed it, with its middle held. A reconstruction may have been missed."], "values": {"surface_energy_J_per_m2": 0.49, "ionisation_energy_eV": 5.86, "electron_affinity_eV": 5.22, "ionisation_energy_hse06_eV": 6.1, "electron_affinity_hse06_eV": 4.91, "gap_at_face_eV": 0.24, "filled_surface_states_above_valence_top_eV": 0.4, "tensile_surface_stress_averaged_over_directions_N_per_m": 0.0, "outer_atoms_move_out_from_slab_middle_A": {"Se": 0.0}}, "structure": {"cell": {"a": 15.686, "b": 3.719, "c": 9.623, "beta": 117.78}, "sites": [["Y", "4i", 0.2227, 0, 0.3284], ["Y", "4i", 0.4745, 0, 0.6688], ["Ti", "2a", 0, 0, 0], ["O", "4i", 0.0519, 0, 0.2223], ["O", "4i", 0.3173, 0, 0.59], ["Se", "4i", 0.1162, 0, 0.6332], ["Se", "4i", 0.3774, 0, 0.9837]], "relaxed_in": "r²SCAN", "starting_structure": "a guess, made by putting other elements into another crystal's structure, and relaxing or resizing it with learned potentials", "slab": {"atoms": 39, "thickness_A": 21.9, "surface_cell": {"a": 3.72, "b": 9.34, "gamma": 78.5}}}, "ground_state": {"method": "r²SCAN", "program": "dft", "energy_above_hull_meV_per_atom": 0, "magnetic_order": "none"}, "notes_on_the_results": {"notes": ["The remaining notes are on the crystal's structure and ground state.", "At its size, the gap in r²SCAN is typically 20 to 40% too narrow, by our tests, and can be under half the real one."]}, "run_times": {"this_property": ["The learned potential PET-OMat, first guess at the structure, which DFT may not use (13 atoms): 9 s on 4 vCPUs (AMD EPYC).", "The learned potential PET-OMat, screening and relaxations of candidate slabs, 3 runs (at most 128 atoms): from 46 s (1 face) to 6.6 min (16 faces) on 16 vCPUs, summing to 8.2 min.", "r²SCAN relaxation in a fixed cell, 6 runs (cell with vacuum): from 35 s (39 atoms, 18 k-points, 5 steps) to 4.2 min (117 atoms, 6 k-points, 8 steps) on 16 vCPUs (Intel Xeon), summing to 10 min.", "r²SCAN single point, 9 runs: from 20 s (13 atoms, 114 k-points) to 71 s (78 atoms, 4 k-points, cell with vacuum) on 16 vCPUs, summing to 7.2 min.", "r²SCAN single point, 4 runs: from 26 s (13 atoms, 120 k-points) to 50 s (26 atoms, 10 k-points, cell with vacuum) on 4 vCPUs (Intel Xeon), summing to 2.6 min.", "r²SCAN single point with band energies, 3 runs (cell with vacuum): from 57 s (39 atoms, 24 k-points, bands at 24 k-points) to 5.2 min (117 atoms, 6 k-points, bands at 14 k-points) on 16 vCPUs (Intel Xeon), summing to 7.6 min.", "r²SCAN single point with band energies (13 atoms, 81 k-points, bands at 1 k-point): 20 s on 4 vCPUs (Intel Xeon).", "HSE06 single point with band energies (13 atoms, 81 k-points, bands at 5 k-points): 44 s on 16 vCPUs (Intel Xeon).", "HSE06 single point, 3 runs (cell with vacuum): from 61 s (26 atoms, 10 k-points) to 9.1 min (78 atoms, 4 k-points) on 16 vCPUs (Intel Xeon), summing to 12 min.", "Together these used 12 vCPU-hours.", "These runs were for 3 cuts of its faces together."]}}